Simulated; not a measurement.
{"formula": "Mg2TiO4", "space_group": "P4_122", "property": "barrier to an ion's migration", "of": {"ion": "O", "charge": -2, "mechanism": "vacancy", "path": "the easiest"}, "method": {"name": "HSE06 in a supercell, on paths from nudged elastic bands in the learned potential PET-MAD", "program": "The DFT code, with UPET 0.3.1 and ASE 3.30 for the paths", "known_error": "In our tests on 21 barriers of charged defects in insulators, nearly all of them vacancies, HSE06 missed the measured one by 0.16 eV on average and was too low in 17, where r²SCAN missed by 0.13 eV."}, "notes": ["The barrier is the least energy, above the lowest form of one isolated vacancy, at which the hops that were found join into an endless path. The energy to make the vacancy, its binding to other defects, and zero-point motion are left out.", "The supercell has 56 atoms and repeats every 8.5 Å, with the crystal's lattice held. The vacancy is made by removing O²⁻, against a uniform background charge, so no polaron goes with it. The lattice is r²SCAN's, and HSE06's own could give another barrier. The potential has no notion of charge, so its own energies may be those of another charge.", "The potential's own figures come from structures that the learned potential PET-MAD relaxed and DFT didn't. The potential was trained on r²SCAN, and has no notion of charge.", "HSE06 samples the supercell's whole zone with one special k-point.", "Within one search, any second potential only recalculates the energies, with no atom moved, and its figures aren't given here.", "An element's sites are numbered in the order in which the structure lists them.", "The search follows a limited number of forms and hops, and can miss a lower path.", "Fixed settings of the search for hops, unless a run says otherwise: BFGS relaxes the defect's forms to 0.015 eV/Å or for 150 steps, whichever comes first. Each hop is first relaxed halfway along, in up to 5 of the roomiest ways past the atoms in between. Only hops that may bear on a barrier, and a few more, get a band, by one of those ways. Another way gets one only if its middle lies below that band's top, so a lower way can be missed. A band starts with 5 to 9 images between its ends, and has springs of 1 eV/Å² and the improved tangent. FIRE moves it to 0.3 eV/Å or for 25 steps, and then, with its top image climbing and looser limits for the others, to 0.04 eV/Å or for 80 steps. A band that passes a resting place is split there. A top image that hasn't settled is then moved on its own, by BFGS. A hop is given up if its ends relax to other places, if over 0.12 eV/Å is left on its top image, or if an atom jumps over 2.2 Å between images. In a larger cell BFGS relaxes each form and saddle to 0.01 eV/Å or for 110 steps, with a saddle kept from moving along its unstable mode, or along its band if none is found. It counts as lost there if its fastest atom's distance to one of its 4 nearest neighbours changes by over 0.3 Å. Any band still running 120 minutes into the search is stopped, and so is any relaxation at 180 minutes.", "Fixed settings of the denser bands in PET-MAD: up to 12 hops that still have no saddle, and may decide the easiest path or the barrier that was asked for, get such bands from two starts, and keep the lower. Those have 7 to 35 images between their ends, whatever number the run has set, and springs of 5 eV/Å². FIRE moves them whole for up to 250 steps, and only then do their top images climb, by BFGS. They are given up 220 minutes into the search, and in this potential the search's other two limits on time are 180 minutes longer than usual.", "Fixed settings of DFT's correction of a hop: it takes up to 10 quasi-Newton steps, which start from the potential's force constants and move no atom over 0.2 Å. They end once the next is predicted to change the energy by under 0.02 eV, or 0.06 after the last that is allowed, and that change is added. A saddle whose first forces reach 0.15 eV/Å (rms) is also tested by a step off it, if any step is left. HSE06 takes its own such steps after the semilocal functional's, from that one's geometry and force constants wherever it has settled the cell.", "The remaining notes are on the crystal's structure and ground state.", "In a wide-gap oxide of Ti, V, Nb, Ta, Mo or W, the gap in r²SCAN is typically 0 to 15% below the measured edge of absorption, by our tests."], "caution": "Some of these results are doubtful; see the notes after them.", "structure": {"cell": {"a": 5.978, "c": 8.396}, "sites": [["Mg", "4a", 0, 0.2485, 0], ["Mg", "4c", 0.2521, 0.2521, 0.375], ["Ti", "4b", 0.5, 0.2365, 0], ["O", "8d", 0.0266, 0.2627, 0.7523], ["O", "8d", 0.2607, 0.4831, 0.9834]], "relaxed_in": "r²SCAN", "starting_structure": "a calculated one from the Materials Cloud three-dimensional crystals database, as copied in the data set Massive Atomic Diversity"}, "values": {"barrier_eV": 0.78, "path_crosses_the_crystal": "along c", "hops_calculated_in_DFT": [{"between": "O1 and O1", "length_Å": 2.84, "direction": "along a", "saddle_above_the_lowest_form_eV": 0.64}, {"between": "O2 and O1", "length_Å": 2.86, "direction": "along ⟨111⟩", "saddle_above_the_lowest_form_eV": 0.72}, {"between": "O2 and O2", "length_Å": 2.88, "direction": "in the ac plane", "saddle_above_the_lowest_form_eV": 0.78}, {"between": "O2 and O2", "length_Å": 2.92, "saddle_above_the_lowest_form_eV": 0.91}, {"between": "O1 and O1", "length_Å": 3.14, "direction": "along a", "saddle_above_the_lowest_form_eV": 1.22}, {"between": "O1 and O1", "length_Å": 3.06, "saddle_above_the_lowest_form_eV": 1.26}], "energy_above_the_lowest_form_eV": {"O2": 0.0, "O1": 0.01}, "neighbours_of_the_moving_ion": {"at_the_limiting_saddle": "1 Ti at 1.87 Å and 2 Mg at 2.08 Å", "nearest_other_atom_there": "O at 2.58 Å", "nearest_Ti_there_had_they_not_moved": "1.80 Å", "nearest_Ti_when_it_is_on_its_lattice_site": "2 at 1.97 to 2.06 Å"}, "by_the_learned_potential_alone": {"barrier_without_size_correction_eV": null, "energies_along_the_limiting_hop_without_size_correction_eV": [0.12, 0.61, 1.22, 1.46, 1.21, 0.6, 0.13], "limiting_hop_bows_by_Å": 0.4}}, "ground_state": {"method": "r²SCAN", "program": "dft", "energy_above_hull_meV_per_atom": 5, "magnetic_order": "none"}, "notes_on_the_results": {"notes": ["As the potential relaxes it in this supercell, without DFT, the vacancy is lowest at O1. It is 0.12 eV higher at O2. As DFT relaxed O1, an atom moved 0.9 Å, so its energy may be another form's.", "The potential's figures are counted from its own lowest form, which it puts 0.12 eV below the one that is lowest in HSE06.", "The barrier isn't corrected for the strain between the defect and its periodic copies, which is often worth 0.1 eV. The potential's correction, from a cell of 280 atoms (15.8 Å), wasn't applied, since the potential misses HSE06's energy for a form or saddle here by over 0.2 eV. With the larger cell's energies, the potential's own barrier would go from 1.46 to 1.03 eV. No elastic band was run there, and its forms and saddles were only relaxed again, so one of them may have turned into another. By a sum over point charges, the charge's interaction with its copies makes the barrier too high by about 0.8 eV divided by the static permittivity, which wasn't calculated.", "For comparison, r²SCAN by the DFT code puts the limiting saddle 0.72 eV above the same form of the vacancy, in the same supercell, where HSE06 has 0.78.", "On the vacancy as r²SCAN had relaxed it, HSE06 found forces of 0.22 eV/Å (rms), and took 1 step, which moved atoms by up to 0.05 Å. On the saddle as r²SCAN had relaxed it, HSE06 found forces of 0.19 eV/Å (rms), and took 1 step, which moved atoms by up to 0.02 Å.", "Of 22 candidate hops, the potential has a finished band for 9. The search dropped 1 of the 22 beforehand, for lying over about 8 eV halfway or for sliding to another resting place. With no correction for the cell's size, it has the limiting hop's top at 1.46 eV. The lowest hops that this calculation left to the potential are one from O2 to O1, of 3.10 Å, with its top at 2.04 eV; one from O2 to O2, of 3.13 Å in the ac plane, at 2.05 eV; one from O2 to O2, of 2.62 Å along ⟨111⟩, at 2.25 eV. Those with no finished band include one from O2 to O1, of 2.73 Å along a, whose roughly relaxed middle lies at 2.61 eV.", "HSE06's barrier was sought only for the easiest path. In the semilocal functional, the easiest path takes 0.72 eV, and joining hops into one network in all three directions takes 1.14 eV, by a calculation that rests partly on structures which only the potential relaxed.", "The potential's own barrier has no value, since the top of a hop that may decide the barrier changes from 1.46 to 1.03 eV between supercells of 56 and 280 atoms. Taken as they stand, its energies give 1.46 eV in this supercell."]}, "run_times": {"this_property": ["HSE06 single point, 23 runs: from 15 s to 30 s (both of those: 55 atoms, 1 k-point, charged cell) on 16 vCPUs, summing to 9.3 min.", "r²SCAN single point, 42 runs: from 11 s to 17 s (both of those: 55 atoms, 1 k-point, charged cell) on 4 vCPUs (AMD EPYC), summing to 10 min.", "The learned potential PET-MAD, relaxations and nudged elastic bands for a vacancy's hops, then single points of the smaller cell in PET-OMat (55 atoms, at least 9 paths, minima and saddles relaxed again with 279 atoms): 8.1 min on 16 vCPUs (AMD EPYC).", "The learned potential PET-MAD, finite-difference Hessian to precondition DFT's steps, 8 runs (55 atoms): 31 to 70 s each on 4 vCPUs, summing to 6.8 min.", "Together these used 5.7 vCPU-hours."]}}